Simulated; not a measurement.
{"what": "The passage of one Mn atom through monolayer 1T-PtSe₂ with no defect.", "series": ["Metals through monolayer 1T-PtSe₂ with no defect (the metal changes)", "Mn through openings in monolayer 1T-PtSe₂ (the opening changes)", "Mn through sheets with no defect (the sheet changes)"], "method": "Plane-wave PAW DFT in our DFT code, with a smooth cutoff about 570 eV, Gaussian smearing of 0.01 eV, a dipole correction and a search for lower electronic states at each minimum and top. Structures, and every value that names no other method, are from r²SCAN+rVV10 on Γ alone, at its own lattice constant. The values of HSE06+rVV10, rev-vdW-DF2, RPBE are single points at those structures, and not their own minima or saddles. HSE06's rVV10 has our DFT code's own fitted damping. RPBE has no dispersion. Each value under energies includes the change that r²SCAN+rVV10 gave on a Γ-centred 3×3 k-mesh. The periodic cell is neutral, with one guest, and the sheet free-standing, with no substrate, metal film or field. Energies are static, with no zero-point or thermal terms, and with collinear spin and no spin–orbit coupling.", "search": "The learned potential PET-MAD-S 1.6 proposed the structures: it dropped the atom on up to ten spots of each face (or of one, where they're alike) and put it at 16 random places in the sheet, all within 2.4 Å of the cell's middle, and relaxed 10 ways through, of which 2 had their minima relaxed in DFT. The minima and tops given here were then relaxed in r²SCAN+rVV10, with every atom free and the cell fixed, the tops by a climbing elastic band. The atom was also dropped on any of the usual sites that those lacked, and straight over the potential's best landing, in r²SCAN+rVV10 itself. The path is the lowest over all those hops, which may be joined through copies by symmetry. Hops that looked far lower than the highest weren't climbed. No path was tried on which the atom stays behind in place of one of the sheet's, so a lower route may exist.", "lab_check": "The barriers are unchecked, as we found no measured one for a metal's passage through a known opening. Against related measurements, mostly on supported sheets or bulk crystals, r²SCAN+rVV10 missed two of our marks. Taking a top under the free atom's energy plus 0.3 eV as passable, it gave 4 of 5 reported outcomes (3 of them inferred with DFT's help), but not the only one that was blocked, Au at bilayer silica. For K on graphene it gave a binding 46% (0.46 eV) stronger, and a height just over 7% lower, than those on graphite, against marks of 25% and 7%. It met our marks on 6 bond lengths in graphene's holes (1.2% off on average; 4 are EXAFS fits of N-doped carbon powders) and on adatoms' sites and magnetism (5 of 6 right, but not Co's site).", "known_errors": "The search can miss a lower path or minimum. A second one, with other random starts and twice the effort, moved 5 of 58 random cases' barriers by over 0.1 eV: one down by 0.4 eV (53%), and four up by 8 to 14%. Another learned potential led DFT to a barrier over 0.1 eV lower in 2 of 27 (by 4 to 5%), and to such a deeper minimum in 1 of 28 (by 7% of its binding). Cells about twice as large moved 10 barriers by 0.05 eV on average (1.5% of their mean, but 45% of the smallest), and their binding energies by up to 7%, though the cases that depend most on the k-mesh weren't among them. In 4 cases VASP, on the same structures, differed by up to 0.02 eV in the barrier (at most 8%) and up to 0.13 eV in the binding energy (29% of that one).", "definitions": "A minimum counts if the guest has pulled none of the sheet's atoms from its place, or else only where no other was found. A landing is the lowest such one that an atom dropped from that side relaxed into, which can lie within the sheet, or at which the proposed paths stopped at over 1.8 Å from the middle on that side, if the way from there has the same top. A barrier is the path's top over that landing, so it leaves out the energy to get away again afterwards. The binding energy is the free atom's and the empty sheet's, less that of the deepest minimum that counts, which needn't lie on the path. A height is over the sheet's middle plane, as that lies about the atom. The solid metal is Mn started in its antiferromagnetic γ form, which in r²SCAN+rVV10 slides to bcc.", "doubts": ["Some of these results are doubtful; see the notes after them."], "empty_sheet": {"cell": "Pt16Se32", "unstrained_lattice_constant_A": 3.684, "faces_are_alike": true, "widest_straight_channel_radius_to_the_nuclei_A": 1.22, "cell_moment_muB": {"r²SCAN+rVV10": 0.0, "HSE06+rVV10": 0.0, "rev-vdW-DF2": 0.0, "RPBE": 0.0}, "highest_filled_and_lowest_empty_level_from_the_upper_vacuum_eV": {"r²SCAN+rVV10": [-5.87, -4.3], "HSE06+rVV10": [-6.06, -4.14]}}, "free_atom_moment_muB": {"r²SCAN+rVV10": 5.0, "HSE06+rVV10": 5.0, "rev-vdW-DF2": 5.0, "RPBE": 5.0}, "outcome": "A trap lies on the path, out of which the atom has to climb about 1.4 eV in r²SCAN+rVV10, more than the barrier from above. In r²SCAN+rVV10 the cell's moment is 5 μB at the upper landing and 3 at the top, so the barrier assumes that the spin changes freely on the way.", "energies": {"barrier_from_above_eV": {"r²SCAN+rVV10": 1.04, "HSE06+rVV10": 1.44, "rev-vdW-DF2": 0.72, "RPBE": 0.76}, "binding_energy_eV": {"r²SCAN+rVV10": 2.58, "HSE06+rVV10": 2.08, "rev-vdW-DF2": 2.45, "RPBE": 2.05}, "top_over_the_free_atom_eV": {"r²SCAN+rVV10": -1.02, "HSE06+rVV10": -0.31, "rev-vdW-DF2": -1.19, "RPBE": -0.67}, "top_over_the_deepest_minimum_eV": {"r²SCAN+rVV10": 1.56, "HSE06+rVV10": 1.77, "rev-vdW-DF2": 1.26, "RPBE": 1.38}, "deepest_minimum_over_the_solid_metal_eV": {"r²SCAN+rVV10": 0.87}, "top_over_the_solid_metal_eV": {"r²SCAN+rVV10": 2.43}}, "landing_from_above": {"nearest_neighbours_A": {"Se": [2.4, 2.55, 2.55], "Pt": [2.49]}, "guest_hirshfeld_moment_muB": 4.41, "guest_bader_charge_e": 1.03, "sheet_bonds_opened": ["Pt–Se from 2.51 to 3.67 Å"], "largest_move_of_a_sheet_atom_A": 0.85, "cell_moment_muB": {"r²SCAN+rVV10": 5.0, "HSE06+rVV10": 5.0, "rev-vdW-DF2": 5.0, "RPBE": 5.0}, "highest_filled_and_lowest_empty_level_from_the_upper_vacuum_eV": {"r²SCAN+rVV10": [-4.82, -4.38], "HSE06+rVV10": [-5.09, -4.22]}}, "top_of_the_path": {"nearest_neighbours_A": {"Se": [2.39, 2.42, 2.5], "Pt": [2.48, 2.82]}, "guest_hirshfeld_moment_muB": 3.93, "guest_bader_charge_e": 1.09, "sheet_bonds_opened": ["Pt–Se from 2.51 to 4.47 Å", "Pt–Se from 2.51 to 3.73 Å", "Pt–Se from 2.51 to 3.62 Å", "Pt–Se from 2.51 to 3.43 Å"], "sheet_bonds_made": ["Pt–Pt from 3.68 to 2.62 Å", "Pt–Pt from 3.68 to 2.70 Å"], "largest_move_of_a_sheet_atom_A": 1.53, "cell_moment_muB": {"r²SCAN+rVV10": 3.0, "HSE06+rVV10": 3.0, "rev-vdW-DF2": 3.0, "RPBE": 3.0}, "about_the_moments": "On the finer k-mesh r²SCAN+rVV10 gives the cell 5.0 μB, so these moments, and the splitting of any levels, come partly from the coarser one.", "highest_filled_and_lowest_empty_level_from_the_upper_vacuum_eV": {"r²SCAN+rVV10": [-5.32, -5.04], "HSE06+rVV10": [-5.71, -5.0]}, "energy_of_bending_the_sheet_alone_eV": 4.64}, "structures": {"about": "Cartesian positions in Å, from r²SCAN+rVV10, of the guest and of 24 of the sheet's atoms about its way.", "cell": [[14.737, 0.0, 0.0], [-7.368, 12.763, 0.0], [0.0, 0.0, 17.0]], "empty": ["Pt -0.92 1.60 0.00", "Se 0.92 0.53 1.33", "Se -0.92 -0.53 -1.33", "Se -0.92 3.72 1.33", "Se -2.76 2.66 -1.33", "Pt 2.76 -4.79 0.00", "Pt 0.92 -1.60 0.00", "Se 2.76 -2.66 1.33", "Se 0.92 -3.72 -1.33", "Pt 2.76 1.60 0.00", "Se 4.61 0.53 1.33", "Se 2.76 -0.53 -1.32", "Pt 0.92 4.79 0.00", "Se 2.76 3.72 1.33", "Se 0.92 2.66 -1.33", "Pt 4.61 -1.60 0.00", "Se 4.61 2.66 -1.33", "Pt -4.61 1.60 0.00", "Se -2.76 0.53 1.33", "Se -4.61 -0.53 -1.33", "Pt -0.92 -4.79 0.00", "Pt -2.76 -1.60 0.00", "Se -0.92 -2.66 1.33", "Se -2.76 -3.72 -1.33"], "landing_from_above": ["Mn 0.92 -1.18 2.13", "Pt -0.91 1.65 0.15", "Se 0.92 1.21 1.86", "Se -0.87 -0.45 -1.25", "Se -0.95 3.84 1.41", "Se -2.71 2.60 -1.30", "Pt 2.75 -4.86 -0.07", "Pt 0.92 -1.78 -0.28", "Se 2.76 -2.73 1.28", "Se 0.92 -4.09 -1.60", "Pt 2.76 1.65 0.15", "Se 4.62 0.52 1.38", "Se 2.71 -0.45 -1.25", "Pt 0.92 4.83 0.05", "Se 2.79 3.84 1.41", "Se 0.92 2.68 -1.19", "Pt 4.59 -1.58 -0.01", "Se 4.55 2.60 -1.30", "Pt -4.60 1.57 -0.01", "Se -2.78 0.52 1.38", "Se -4.57 -0.55 -1.33", "Pt -0.91 -4.86 -0.07", "Pt -2.75 -1.58 0.00", "Se -0.92 -2.72 1.28", "Se -2.75 -3.72 -1.36"], "top_of_the_path": ["Mn 0.77 -0.61 -0.22", "Pt -0.92 1.65 -0.01", "Se 0.92 0.91 1.61", "Se -1.19 -0.32 -1.62", "Se -0.91 3.74 1.37", "Se -2.76 2.69 -1.33", "Pt 2.87 -4.84 0.19", "Pt 1.05 -3.06 -0.43", "Se 2.76 -2.66 1.38", "Se 0.50 -4.04 -2.42", "Pt 2.78 1.67 0.06", "Se 4.60 0.57 1.37", "Se 2.94 -0.38 -1.43", "Pt 0.93 4.83 0.06", "Se 2.77 3.79 1.40", "Se 0.95 2.73 -1.31", "Pt 4.59 -1.57 0.05", "Se 4.60 2.68 -1.29", "Pt -4.61 1.62 0.00", "Se -2.76 0.55 1.29", "Se -4.66 -0.51 -1.33", "Pt -0.96 -4.80 0.06", "Pt -2.76 -1.55 -0.08", "Se -0.86 -2.56 1.21", "Se -2.77 -3.72 -1.33"]}, "notes_on_the_results": {"doubts": ["The finer k-mesh moved r²SCAN+rVV10's binding energy from 2.86 to 2.58 eV, so it probably depends on the cell's size too.", "The finer k-mesh moved r²SCAN+rVV10's barrier from 0.84 to 1.04 eV, so it probably depends on the cell's size too."]}, "run_times": ["relaxation with r²SCAN+rVV10 in our DFT code (3 atoms): 9 s on 8 vCPUs (AMD EPYC).", "starting structures, relaxed by the learned potential PET-MAD-S 1.6 (48 atoms): 30 s on 4 vCPUs (AMD EPYC).", "r²SCAN+rVV10 relaxations in our DFT code, with searches for lower electronic states, 16 runs (48 to 49 atoms): 60 to 1,046 s each on 16 vCPUs (AMD EPYC, Intel Xeon).", "a search for resting places and paths, by the learned potential PET-MAD-S 1.6 (49 atoms): 851 s on 8 vCPUs (AMD EPYC).", "r²SCAN+rVV10 climbing elastic band in our DFT code, with a search for lower electronic states at its top, 7 runs (49 atoms): 1,020 to 2,618 s each on 16 vCPUs (AMD EPYC).", "single points in our DFT code, with searches for lower electronic states, by r²SCAN+rVV10, rev-vdW-DF2, RPBE, 5 runs (1 to 49 atoms): 75 to 953 s each on 16 vCPUs (AMD EPYC).", "HSE06+rVV10 single point in our DFT code, started from r²SCAN+rVV10's, with searches for lower electronic states, 4 runs (1 to 49 atoms): 17 to 37 s each on one H200.", "single points in our DFT code, with searches for lower electronic states, by r²SCAN+rVV10 (48 atoms): 635 s on 16 vCPUs (Intel Xeon).", "HSE06+rVV10 single point in our DFT code, started from r²SCAN+rVV10's, with searches for lower electronic states (48 atoms): 31 s on one H100.", "r²SCAN+rVV10 relaxation of the solid metal in our DFT code (2 atoms): 33 s on 8 vCPUs (AMD EPYC)."]}